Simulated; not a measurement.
{"material": "Ga0.75Sc0.25N with Gd on 2.08% of the cation sites, stress-free", "series": ["Wurtzites with 1 Gd on cation sites, in a cell of 48 formula units, stress-free: the host changes", "Ga0.75Sc0.25N with 1 X on cation sites, in a cell of 48 formula units, stress-free: the element X changes", "Ga0.75Sc0.25N with n Gd on cation sites, in a cell of 48 formula units, stress-free: the number n changes"], "method": "Plane-wave PAW DFT in our DFT code, with static nuclei, in a neutral periodic cell of 48 formula units, Ga35Sc12GdN48. Structures were searched with the learned potential PET-MAD, which also proposed the steps, and relaxed on r²SCAN+rVV10's forces at the k-point (¼, ¼, ¼). Values in r²SCAN, PBEsol and LDA are each relaxed again in that functional, on its own lattice, and HSE06's are single points on the r²SCAN+rVV10 structures. Energies, gaps and charges are taken on four k-points that include Γ, after a search for lower electronic states, which also tries spin in the main method, and in the others if the gap is narrow. A gap is between the last filled and the first empty level there, a defect's included. The smooth cutoff is centred at 570 eV, or 510 eV in HSE06. The cell's size and c/a are free, and it keeps its hexagonal shape. The cations are in one fixed quasi-random arrangement. The 4f shell of Gd is held in the core. Coordinations are Hoppe's effective ones, with their weighted bond lengths. The dopants' and vacancies' sites aren't searched again in the reversed state, so it can differ in energy. Uniform reversal is a climbing elastic band on which the columns of atoms along c are held in step. The atoms are otherwise free. A barrier is its top over the starting state. That top wasn't tested for a second unstable direction, so a lower way may lie beside it. The polarisation is half the charge that a reversal moves along c, by Berry phases. Those phases, and the images' and the reversed state's energies, are at (¼, ¼, ¼). The steepest slope is the field along c at which the band's own path would run downhill throughout. Nothing is relaxed in a field, so it only estimates the intrinsic coercive field. Real films switch by nuclei and moving walls, at lower fields. The free path holds no atoms, and its barrier depends on the cell's size. It was searched with PET-MAD, on which its way between the saddles rests. The other methods have only the saddle that is highest in the main one.", "known_errors": ["The checks against measurements give mean differences, for r²SCAN+rVV10 unless another method is named. Our marks were set beforehand. A value's is in brackets, and changes between compositions or stresses have to be within 50% of their size, with 80% going the right way.", "The polarisation, against the remanent one of AlScN, AlBN, AlYN, AlGdN, GaScN and ZnMgO films: 7% off on 15 values (mark 10%); the changes are 37% off; 6 of 6 go the right way. This met our marks.", "The steepest slope of a uniform reversal's energy against its polarisation, in stress-free cells, against alloy films' coercive fields: 4.0 times as large on 9 values (mark 50%). This missed our marks. In clamped AlScN it's 6 times. Films switch by nuclei and moving walls.", "That slope's relative changes, against those of coercive fields: the changes are 39% off; 12 of 14 go the right way. This met our marks.", "Barriers have no measured values. Other dopants weren't checked, nor the effects of vacancies.", "VASP's r²SCAN+rVV10 differs by 1% on 6 barriers (of 228 meV per formula unit on average).", "In undoped crystals, on 24 barriers (of 409 meV per formula unit on average), the differences from the RPA are 3% for r²SCAN+rVV10, 4% for r²SCAN, 8% for PBEsol, 4% for LDA and 2% for HSE06.", "The free path is searched twice, the second time harder, and the lower sound one is kept. ", "Our DFT code warns that the Berry phases' mesh is coarse, but 2×2×4 k-points changed 7 polarisations by 0.2% at most.", "Another quasi-random arrangement of the dopants changed 12 uniform barriers by 4% on average, and 19 meV per formula unit at most."], "starting_state": {"r²SCAN+rVV10": {"a_A": 3.28, "c_A": 5.205, "c_over_a": 1.587, "mean_u": 0.3841, "least_and_most_buckling_of_a_column_A": [0.47, 0.67], "volume_per_cation_site_A3": 24.25, "by_element": {"Ga": {"coordination": 4.0, "bond_A": 1.957, "bader_charge_e": 1.65}, "Sc": {"coordination": 4.0, "bond_A": 2.077, "bader_charge_e": 1.89}, "Gd": {"coordination": 4.0, "bond_A": 2.225, "bader_charge_e": 1.87}, "N": {"coordination": 3.9, "bond_A": 1.983, "bader_charge_e": -1.71}}}, "gap_eV": {"r²SCAN+rVV10": 2.8, "HSE06": 3.61}}, "uniform_reversal": {"by the layered hexagonal structure": {"motion": "Each buckled layer flattens, and buckles the other way.", "barrier_meV_per_formula_unit": {"r²SCAN+rVV10": 261.3, "r²SCAN": 271.9, "PBEsol": 240.2, "LDA": 243.9, "HSE06": 269.4}, "polarisation_uC_per_cm2": {"r²SCAN+rVV10": 119.9, "r²SCAN": 119.7, "PBEsol": 120.0, "LDA": 122.1}, "steepest_slope_as_a_field_there_and_back_MV_per_cm": {"r²SCAN+rVV10": [25.2, 25.0], "r²SCAN": [26.3, 26.1], "PBEsol": [23.2, 23.1], "LDA": [23.7, 23.6]}, "reversed_state's_energy_meV_per_formula_unit": {"r²SCAN+rVV10": 5.3, "r²SCAN": 5.0, "PBEsol": 4.3, "LDA": 4.9}, "r²SCAN+rVV10": {"anions'_mean_travel_against_the_cations_A": 1.212, "effective_charge_of_an_anion_over_that_travel_e": -3.0, "images": {"charge_switched_uC_per_cm2": [0.0, 6.7, 16.4, 30.3, 51.5, 82.4, 120.8, 158.9, 189.4, 210.3, 224.0, 233.5, 239.9], "energy_meV_per_formula_unit": [0.0, 11.5, 45.3, 97.8, 164.6, 231.0, 261.2, 231.6, 166.3, 101.0, 49.4, 16.5, 5.3], "largest_force_left_eV_per_A": 0.08}}, "top": {"r²SCAN+rVV10": {"a_A": 3.431, "c_A": 4.579, "c_over_a": 1.334, "mean_u": 0.5011, "least_and_most_buckling_of_a_column_A": [-0.01, 0.0], "volume_per_cation_site_A3": 23.34, "by_element": {"Ga": {"coordination": 3.9, "bond_A": 1.989, "bader_charge_e": 1.68}, "Sc": {"coordination": 4.6, "bond_A": 2.119, "bader_charge_e": 1.9}, "Gd": {"coordination": 4.7, "bond_A": 2.25, "bader_charge_e": 1.87}, "N": {"coordination": 4.0, "bond_A": 2.023, "bader_charge_e": -1.74}}}, "gap_eV": {"r²SCAN+rVV10": 1.93, "HSE06": 2.69}}}}, "lowest_free_path_found": {"search": "PET-MAD relaxed 10 paths, towards 1 reversed state. The one that was kept, by its r²SCAN+rVV10 top, began as the route by the layered hexagonal structure, taken by single columns. It has 18 high summits in PET-MAD, of which r²SCAN+rVV10 refined 2.", "barrier_meV_per_formula_unit": {"r²SCAN+rVV10": 93.6, "r²SCAN": 89.4, "PBEsol": 87.7, "LDA": 92.9, "HSE06": 86.7}, "r²SCAN+rVV10": {"barrier_eV_per_cell": 4.49, "barrier_over_the_lowest_uniform_one": 0.36, "columns_at_the_top": {"under a fifth of the way": 15, "on their way": 1, "over four fifths of the way": 8}}, "top": {"r²SCAN+rVV10": {"a_A": 3.304, "c_A": 5.219, "c_over_a": 1.58, "mean_u": 0.4676, "least_and_most_buckling_of_a_column_A": [-0.65, 0.68], "volume_per_cation_site_A3": 24.67, "by_element": {"Ga": {"coordination": 3.9, "bond_A": 1.953, "bader_charge_e": 1.65}, "Sc": {"coordination": 4.0, "bond_A": 2.079, "bader_charge_e": 1.9}, "Gd": {"coordination": 4.0, "bond_A": 2.235, "bader_charge_e": 1.88}, "N": {"coordination": 3.8, "bond_A": 1.98, "bader_charge_e": -1.72}}}, "gap_eV": {"r²SCAN+rVV10": 2.43, "HSE06": 3.22}}}, "changes": {"from": "GaN with Sc on 25% of the cation sites, stress-free", "the barrier to uniform reversal by the layered hexagonal structure, in meV per formula unit": {"r²SCAN+rVV10": -6.9, "r²SCAN": -6.9, "PBEsol": -8.1, "LDA": -8.2, "HSE06": -6.7, "methods_agree_on_the_sign": "yes"}, "the barrier on the lowest free path found, in meV per formula unit": {"r²SCAN+rVV10": -1.8, "r²SCAN": -1.3, "PBEsol": -1.0, "LDA": -1.5, "HSE06": -1.4, "methods_agree_on_the_sign": "too close to tell"}, "the polarisation that reverses by the layered hexagonal structure, in μC/cm²": {"r²SCAN+rVV10": -1.5, "r²SCAN": -1.4, "PBEsol": -1.5, "LDA": -1.6, "methods_agree_on_the_sign": "yes"}}, "r²SCAN+rVV10_structure_at_the_top_by_the_layered_hexagonal_structure": {"cell_A": [[10.293, 0.0, 0.0], [0.0, 11.886, 0.0], [0.0, 0.0, 9.158]], "fractional_positions": {"Ga": "0.9968 0.0056 0.9685; 0.1613 0.2513 0.9655; 0.0010 0.1637 0.2234; 0.1693 0.4049 0.2204; 0.9960 0.0004 0.4728; 0.1603 0.2478 0.4751; 0.9940 0.1688 0.7183; 0.1585 0.4161 0.7189; 0.9979 0.4943 0.9691; 0.1649 0.9253 0.2192; 0.9957 0.4929 0.4728; 0.1651 0.7538 0.4754; 0.9954 0.6652 0.7202; 0.1609 0.9210 0.7203; 0.3329 0.1694 0.2203; 0.4977 0.4125 0.2229; 0.5058 0.2485 0.4755; 0.3318 0.4983 0.9670; 0.5040 0.7455 0.9662; 0.5017 0.9211 0.2185; 0.5046 0.7523 0.4741; 0.5050 0.9159 0.7227; 0.8369 0.2505 0.9702; 0.6672 0.1629 0.2198; 0.6697 0.9996 0.4733; 0.8316 0.2460 0.4722; 0.6721 0.1652 0.7251; 0.8348 0.4169 0.7203; 0.6689 0.5034 0.9739; 0.8332 0.7500 0.9688; 0.8340 0.9247 0.2232; 0.6697 0.4989 0.4683; 0.8315 0.7543 0.4740; 0.6758 0.6697 0.7182; 0.8362 0.9179 0.7196", "Sc": "0.1617 0.7551 0.9610; 0.3313 0.0002 0.9696; 0.5046 0.2536 0.9743; 0.3348 0.9984 0.4702; 0.3303 0.1717 0.7196; 0.5085 0.4197 0.7200; 0.3370 0.6685 0.2192; 0.3281 0.4928 0.4695; 0.3353 0.6687 0.7175; 0.6728 0.9958 0.9692; 0.8302 0.4054 0.2222; 0.6625 0.6711 0.2240", "Gd": "0.0000 0.6650 0.2261", "N": "0.9998 0.0022 0.2218; 0.1669 0.2429 0.2219; 0.9978 0.1639 0.4711; 0.1536 0.4087 0.4731; 0.9975 0.0048 0.7203; 0.1517 0.2539 0.7201; 0.9980 0.1695 0.9715; 0.1661 0.4164 0.9673; 0.0080 0.4788 0.2205; 0.1772 0.7669 0.2148; 0.0002 0.6635 0.4840; 0.1560 0.9155 0.4727; 0.9972 0.4996 0.7218; 0.1580 0.7559 0.7239; 0.9901 0.6592 0.9623; 0.1555 0.9267 0.9680; 0.3349 0.0052 0.2222; 0.5008 0.2471 0.2218; 0.3338 0.1757 0.4764; 0.5098 0.4119 0.4758; 0.3340 0.9938 0.7198; 0.5121 0.2464 0.7281; 0.3254 0.1741 0.9649; 0.5011 0.4271 0.9678; 0.3313 0.4878 0.2250; 0.4988 0.7628 0.2234; 0.3328 0.6733 0.4714; 0.5110 0.9145 0.4735; 0.3238 0.4947 0.7132; 0.5138 0.7524 0.7181; 0.3388 0.6625 0.9677; 0.5006 0.9057 0.9686; 0.6660 0.0013 0.2207; 0.8334 0.2350 0.2276; 0.6665 0.1633 0.4721; 0.8308 0.4133 0.4723; 0.6702 0.0004 0.7227; 0.8321 0.2514 0.7160; 0.6794 0.1691 0.9735; 0.8317 0.4141 0.9711; 0.6562 0.4950 0.2207; 0.8237 0.7676 0.2282; 0.6682 0.6647 0.4715; 0.8331 0.9193 0.4753; 0.6810 0.5085 0.7227; 0.8356 0.7542 0.7152; 0.6704 0.6677 0.9716; 0.8447 0.9111 0.9684"}}, "run_times": ["one route's r²SCAN+rVV10 relaxations and elastic bands in our DFT code, with starts and steps from PET-MAD (96 atoms): 783 s on 8 vCPUs (AMD EPYC).", "a search for paths with PET-MAD, and its r²SCAN+rVV10 saddles in our DFT code, 2 runs (96 atoms): 3,431 to 5,669 s each on 16 vCPUs (AMD EPYC).", "r²SCAN+rVV10 single points in our DFT code, with a search for lower electronic states and Bader charges (96 atoms): 636 s on 16 vCPUs (AMD EPYC).", "the phases, bands and saddle relaxed again in r²SCAN, in our DFT code, with steps from PET-MAD (96 atoms): 430 s on 8 vCPUs (AMD EPYC).", "r²SCAN single points in our DFT code, with a search for lower electronic states (96 atoms): 327 s on 16 vCPUs (AMD EPYC).", "the phases, bands and saddle relaxed again in PBEsol, in our DFT code, with steps from PET-MAD (96 atoms): 630 s on 8 vCPUs (AMD EPYC).", "PBEsol single points in our DFT code, with a search for lower electronic states (96 atoms): 181 s on 16 vCPUs (AMD EPYC).", "the phases, bands and saddle relaxed again in LDA, in our DFT code, with steps from PET-MAD (96 atoms): 337 s on 8 vCPUs (AMD EPYC).", "LDA single points in our DFT code, with a search for lower electronic states (96 atoms): 185 s on 16 vCPUs (AMD EPYC).", "HSE06 single points in our DFT code, with a search for lower electronic states (96 atoms): 45 s on one H200.", "r²SCAN+rVV10 single points in our DFT code, with a search for lower electronic states and Berry phases (96 atoms): 460 s on 16 vCPUs (AMD EPYC).", "r²SCAN single points in our DFT code, with a search for lower electronic states and Berry phases (96 atoms): 418 s on 16 vCPUs (AMD EPYC).", "PBEsol single points in our DFT code, with a search for lower electronic states and Berry phases (96 atoms): 281 s on 16 vCPUs (AMD EPYC).", "LDA single points in our DFT code, with a search for lower electronic states and Berry phases (96 atoms): 196 s on 16 vCPUs (AMD EPYC)."]}